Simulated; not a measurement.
{"formula": "C22H38F6MnN8O4P", "space_group": "P-1", "property": "electric field gradients and quadrupole couplings", "method": {"name": "r²SCAN+rVV10", "program": "dft", "known_error": "In our tests on 74 crystals, none a known magnet or with a U, 83 quadrupole couplings lay typically 10% from the measured ones, but small ones can be far off, and in four salts with nearly degenerate d orbitals Fe's Mössbauer splittings were mostly 1.6 to 3 times too large."}, "notes": ["The gradients are for atoms at rest. Vzz is the tensor's principal value of largest size. A coupling is the size of eQVzz/h, for the isotope's tabulated quadrupole moment Q (Stone, IAEA, INDC(NDS)-0833, 2021). A site's number counts its element's sites in the structure's order.", "The gradients are those of the magnetic state, whose order, uneven filling of the orbitals or slight distortion can give a site a gradient or an asymmetry that the structure's symmetry forbids. Where it makes a site's atoms differ, the largest is given. An NQR line leaves out the hyperfine field of that order, which would split it.", "Our tests had no ²H, and no ¹⁴N in a molecule. Where water or a CH₃, NH₃ or NH₄ group turns, a measured coupling is an average, and can be far smaller.", "The remaining notes are on the crystal's structure and ground state.", "Without a U, the gap in r²SCAN+rVV10 of a compound with moments on an open d shell can be several times too narrow.", "r²SCAN+rVV10 can choose the wrong magnetic order, or give one to a crystal that really has none."], "caution": "Some of these results are doubtful; see the notes after them.", "values": {"sites": {"N1": {"Vzz_1e21_V_per_m2": -9.39, "asymmetry": 0.77, "isotope": "14N", "quadrupole_coupling_size_MHz": 4.64, "highest_NQR_line_MHz": 4.37}, "N2": {"Vzz_1e21_V_per_m2": -3.68, "asymmetry": 0.94, "isotope": "14N", "quadrupole_coupling_size_MHz": 1.82, "highest_NQR_line_MHz": 1.79}, "N3": {"Vzz_1e21_V_per_m2": -8.22, "asymmetry": 0.21, "isotope": "14N", "quadrupole_coupling_size_MHz": 4.06, "highest_NQR_line_MHz": 3.26}, "N4": {"Vzz_1e21_V_per_m2": -6.66, "asymmetry": 0.17, "isotope": "14N", "quadrupole_coupling_size_MHz": 3.29, "highest_NQR_line_MHz": 2.61}, "H1": {"Vzz_1e21_V_per_m2": 2.77, "asymmetry": 0.03, "isotope": "2H", "quadrupole_coupling_size_MHz": 0.191, "highest_NQR_line_MHz": 0.145}, "H2": {"Vzz_1e21_V_per_m2": 2.88, "asymmetry": 0.02, "isotope": "2H", "quadrupole_coupling_size_MHz": 0.199, "highest_NQR_line_MHz": 0.15}, "H3": {"Vzz_1e21_V_per_m2": 2.77, "asymmetry": 0.09, "isotope": "2H", "quadrupole_coupling_size_MHz": 0.191, "highest_NQR_line_MHz": 0.148}, "H4": {"Vzz_1e21_V_per_m2": 2.8, "asymmetry": 0.03, "isotope": "2H", "quadrupole_coupling_size_MHz": 0.193, "highest_NQR_line_MHz": 0.146}, "H5": {"Vzz_1e21_V_per_m2": 2.86, "asymmetry": 0.03, "isotope": "2H", "quadrupole_coupling_size_MHz": 0.198, "highest_NQR_line_MHz": 0.15}, "H6": {"Vzz_1e21_V_per_m2": 2.75, "asymmetry": 0.04, "isotope": "2H", "quadrupole_coupling_size_MHz": 0.19, "highest_NQR_line_MHz": 0.145}, "H7": {"Vzz_1e21_V_per_m2": 2.76, "asymmetry": 0.03, "isotope": "2H", "quadrupole_coupling_size_MHz": 0.191, "highest_NQR_line_MHz": 0.145}, "H8": {"Vzz_1e21_V_per_m2": 2.66, "asymmetry": 0.09, "isotope": "2H", "quadrupole_coupling_size_MHz": 0.184, "highest_NQR_line_MHz": 0.142}, "H9": {"Vzz_1e21_V_per_m2": 2.78, "asymmetry": 0.02, "isotope": "2H", "quadrupole_coupling_size_MHz": 0.192, "highest_NQR_line_MHz": 0.145}, "H10": {"Vzz_1e21_V_per_m2": 3.01, "asymmetry": 0.08, "isotope": "2H", "quadrupole_coupling_size_MHz": 0.208, "highest_NQR_line_MHz": 0.16}, "H11": {"Vzz_1e21_V_per_m2": 2.85, "asymmetry": 0.03, "isotope": "2H", "quadrupole_coupling_size_MHz": 0.197, "highest_NQR_line_MHz": 0.149}, "H12": {"Vzz_1e21_V_per_m2": 2.76, "asymmetry": 0.03, "isotope": "2H", "quadrupole_coupling_size_MHz": 0.191, "highest_NQR_line_MHz": 0.145}, "H13": {"Vzz_1e21_V_per_m2": 2.71, "asymmetry": 0.09, "isotope": "2H", "quadrupole_coupling_size_MHz": 0.188, "highest_NQR_line_MHz": 0.145}, "H14": {"Vzz_1e21_V_per_m2": 2.43, "asymmetry": 0.19, "isotope": "2H", "quadrupole_coupling_size_MHz": 0.168, "highest_NQR_line_MHz": 0.134}, "H15": {"Vzz_1e21_V_per_m2": 3.46, "asymmetry": 0.16, "isotope": "2H", "quadrupole_coupling_size_MHz": 0.239, "highest_NQR_line_MHz": 0.189}, "H16": {"Vzz_1e21_V_per_m2": 2.81, "asymmetry": 0.02, "isotope": "2H", "quadrupole_coupling_size_MHz": 0.194, "highest_NQR_line_MHz": 0.147}, "H17": {"Vzz_1e21_V_per_m2": 2.77, "asymmetry": 0.04, "isotope": "2H", "quadrupole_coupling_size_MHz": 0.191, "highest_NQR_line_MHz": 0.146}, "H18": {"Vzz_1e21_V_per_m2": 2.83, "asymmetry": 0.04, "isotope": "2H", "quadrupole_coupling_size_MHz": 0.195, "highest_NQR_line_MHz": 0.148}, "H19": {"Vzz_1e21_V_per_m2": 2.94, "asymmetry": 0.08, "isotope": "2H", "quadrupole_coupling_size_MHz": 0.203, "highest_NQR_line_MHz": 0.156}, "Mn": {"Vzz_1e21_V_per_m2": -2.27, "asymmetry": 0.73, "Vzz_axis": "at 80° to its shortest bond (to O)", "isotope": "55Mn", "quadrupole_coupling_size_MHz": 18.1, "highest_NQR_line_MHz": 5.0}, "C1": {"Vzz_1e21_V_per_m2": 0.98, "asymmetry": 0.54}, "C2": {"Vzz_1e21_V_per_m2": 0.92, "asymmetry": 0.63}, "C3": {"Vzz_1e21_V_per_m2": 3.38, "asymmetry": 0.15}, "C4": {"Vzz_1e21_V_per_m2": 3.98, "asymmetry": 0.07}, "C5": {"Vzz_1e21_V_per_m2": 3.16, "asymmetry": 0.32}, "C6": {"Vzz_1e21_V_per_m2": 2.31, "asymmetry": 0.61}, "C7": {"Vzz_1e21_V_per_m2": 0.83, "asymmetry": 0.48}, "C8": {"Vzz_1e21_V_per_m2": -2.18, "asymmetry": 0.09}, "C9": {"Vzz_1e21_V_per_m2": 0.66, "asymmetry": 0.48}, "C10": {"Vzz_1e21_V_per_m2": 0.95, "asymmetry": 0.42}, "C11": {"Vzz_1e21_V_per_m2": -1.88, "asymmetry": 0.4}, "P": {"Vzz_1e21_V_per_m2": 0.56, "asymmetry": 0.58}, "O1": {"Vzz_1e21_V_per_m2": 24.8, "asymmetry": 0.37, "isotope": "17O", "quadrupole_coupling_size_MHz": 15.4, "highest_NQR_line_MHz": 4.49}, "O2": {"Vzz_1e21_V_per_m2": 15.0, "asymmetry": 0.97, "isotope": "17O", "quadrupole_coupling_size_MHz": 9.3, "highest_NQR_line_MHz": 2.47}, "F1": {"Vzz_1e21_V_per_m2": 18.8, "asymmetry": 0.06}, "F2": {"Vzz_1e21_V_per_m2": 19.2, "asymmetry": 0.01}, "F3": {"Vzz_1e21_V_per_m2": 19.0, "asymmetry": 0.05}}}, "structure": {"cell": {"a": 7.18, "b": 7.731, "c": 13.219, "alpha": 76.33, "beta": 77.8, "gamma": 81.37}, "sites": [["N", "2i", 0.1434, 0.784, 0.1755], ["N", "2i", 0.2119, 0.1157, 0.0253], ["N", "2i", 0.337, 0.8317, 0.2721], ["N", "2i", 0.4624, 0.136, 0.0975], ["H", "2i", 0.0311, 0.1026, 0.6339], ["H", "2i", 0.0377, 0.2957, 0.5319], ["H", "2i", 0.0504, 0.8063, 0.7741], ["H", "2i", 0.0765, 0.5355, 0.6302], ["H", "2i", 0.1103, 0.4743, 0.7624], ["H", "2i", 0.1212, 0.862, 0.4605], ["H", "2i", 0.1713, 0.3136, 0.6817], ["H", "2i", 0.1333, 0.6637, 0.8862], ["H", "2i", 0.2164, 0.4442, 0.1564], ["H", "2i", 0.2489, 0.3413, 0.8975], ["H", "2i", 0.2528, 0.4462, 0.4568], ["H", "2i", 0.2626, 0.3485, 0.2855], ["H", "2i", 0.2981, 0.7359, 0.766], ["H", "2i", 0.3248, 0.9176, 0.8652], ["H", "2i", 0.3858, 0.9202, 0.3035], ["H", "2i", 0.414, 0.5013, 0.1979], ["H", "2i", 0.3784, 0.6173, 0.4694], ["H", "2i", 0.463, 0.5018, 0.3653], ["H", "2i", 0.4381, 0.6362, 0.0149], ["Mn", "1a", 0, 0, 0], ["C", "2i", 0.0692, 0.4261, 0.7], ["C", "2i", 0.0571, 0.7968, 0.4137], ["C", "2i", 0.1348, 0.6234, 0.2638], ["C", "2i", 0.1674, 0.7749, 0.8186], ["C", "2i", 0.2149, 0.697, 0.3451], ["C", "2i", 0.2671, 0.8896, 0.1822], ["C", "2i", 0.2658, 0.47, 0.2235], ["C", "2i", 0.3005, 0.2599, 0.9662], ["C", "2i", 0.315, 0.0452, 0.1031], ["C", "2i", 0.3348, 0.5569, 0.4128], ["C", "2i", 0.4549, 0.2708, 0.0109], ["P", "1f", 0.5, 0, 0.5], ["O", "2i", 0.0848, 0.7798, 0.0861], ["O", "2i", 0.1891, 0.9306, 0.8533], ["F", "2i", 0.3499, 0.0904, 0.421], ["F", "2i", 0.3496, 0.8607, 0.5671], ["F", "2i", 0.4081, 0.1385, 0.5762]], "relaxed_in": "r²SCAN+rVV10", "starting_structure": "a measured one from the Crystallography Open Database"}, "ground_state": {"method": "r²SCAN+rVV10", "program": "dft", "energy_above_hull_meV_per_atom": 227, "magnetic_order": "ferromagnetic", "kind_of_order_is_decided_in_this_method": false}, "notes_on_the_results": {"notes": ["Where the asymmetry is near 1, Vzz's sign and axis say little.", "The remaining notes are on the crystal's structure and ground state.", "Its volume ends 8% smaller than in the measured structure from which it began. The calculation leaves out thermal and zero-point expansion.", "The magnetic order is undecided, since the lowest states are too close to rank with confidence. The spins lie 7.2 Å or more apart and hardly couple, so they would be paramagnetic at all but the lowest temperatures."]}, "run_times": {"this_property": ["r²SCAN+rVV10 single point with electric field gradients, 2 runs (80 atoms, 72 k-points, spin-polarised): 2.7 to 5.1 min each on 16 vCPUs (Intel Xeon).", "r²SCAN+rVV10 single point (80 atoms, 72 k-points, spin-polarised): 7.2 min on 16 vCPUs (Intel Xeon).", "Together these used 4.0 vCPU-hours."]}}